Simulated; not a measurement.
{"formula": "Sr3(PO4)2", "space_group": "R-3m", "property": "relaxed structure and ground state", "method": {"name": "r²SCAN+rVV10", "program": "dft", "in_general": "The crystal is relaxed with density functional theory in a plane-wave PAW code, using r²SCAN+rVV10, with spin. That is r²SCAN, a meta-GGA functional, with the nonlocal rVV10 term for dispersion forces. DFT starts from a learned potential's guess (PET-MAD or PET-OMat) where that lies near the starting structure, and from the starting structure too where the guess goes far. A few collinear magnetic orders are tried wherever a moment survives, and the relaxation keeps the starting symmetry unless such an order lowers it. All this is at 0 K, for perfectly ordered crystals, without zero-point energy, spin–orbit coupling or a Hubbard U."}, "values": {"volume_Å3_per_atom": 12.61, "density_g_per_cm3": 4.59, "formation_energy_eV_per_atom": -3.227, "cohesive_energy_eV_per_atom": 5.97, "band_gap_eV": 6.48, "least_direct_gap_eV": 6.63, "magnetic_order": "none"}, "structure": {"cell": {"a": 5.362, "c": 19.746}, "sites": [["Sr", "3a", 0, 0, 0], ["Sr", "6c", 0, 0, 0.2062], ["P", "6c", 0, 0, 0.4068], ["O", "6c", 0, 0, 0.3292], ["O", "18h", 0.1567, 0.8433, 0.5666]], "relaxed_in": "r²SCAN+rVV10", "starting_structure": "a measured one from the Crystallography Open Database", "before_relaxation": {"space_group": "R-3m", "cell": {"a": 5.388, "c": 19.786}, "sites": [["Sr", "3a", 0, 0, 0], ["Sr", "6c", 0, 0, 0.2067], ["P", "6c", 0, 0, 0.4065], ["O", "6c", 0, 0, 0.3284], ["O", "18h", 0.1562, 0.8438, 0.5669]]}}, "measured": ["Measured at 300 K: a = 5.388 Å and c = 19.786 Å (Ji et al., The Journal of Physical Chemistry C, 2015; COD 1529463). The relaxed volume is 1.2% smaller. In the measured cell, the relaxed fractional coordinates put every atom within 0.02 Å of its measured place."], "notes_on_the_results": {"notes": ["Relaxed Sr₃(PO₄)₂: space group R-3m, 13 atoms in the primitive cell, 12.61 Å³ per atom, 4.59 g/cm³", "Neighbours: Sr1 has 12 O (6 at 2.57 and 6 at 3.10 Å). Sr2 has 10 O (1 at 2.43, 3 at 2.66 and 6 at 2.74 Å). P has 4 O (1 at 1.53 and 3 at 1.55 Å). O1 has 1 P at 1.53 Å and 4 Sr (1 at 2.43 and 3 at 3.10 Å). O2 has 1 P at 1.55 Å and 4 Sr (1 at 2.57, 1 at 2.66 and 2 at 2.74 Å). The shortest Sr–P distance is 3.27 Å and Sr–Sr 3.47 Å.", "Formation energy: −3.227 eV per atom, from fcc Sr (space group Fm-3m, ferromagnetic in r²SCAN+rVV10, unlike the real metal; the moments lower it by about 8 meV per atom), black P (space group Cmce; measured enthalpies usually start from red P or else from white P, which lies higher) and O₂ molecules.", "Magnetism: no moments survive from a start with parallel spins.", "Band gap (r²SCAN+rVV10): 6.48 eV, indirect, from the zone-boundary point k = (0, 0, 1.5) to Γ. The least direct gap is 6.63 eV, at a point near k = (0.1, 0.01, 1.46). Here k is in the reciprocal axes of the conventional cell."]}, "run_times": {"this_calculation": ["r²SCAN+rVV10 single point, 2 runs (13 atoms): 7 s (108 k-points, spin-polarised) and 7 s (245 k-points) on 4 vCPUs (AMD EPYC).", "r²SCAN+rVV10 relaxation (13 atoms, 108 k-points, 6 steps): 7 s on 16 vCPUs (Intel Xeon).", "r²SCAN+rVV10 single point with band energies, 4 runs (13 atoms, 108 k-points): from 4 s (bands at 15 k-points) to 9 s (bands at 51 k-points) on 4 vCPUs (AMD EPYC), summing to 26 s.", "Together these used 4.5 vCPU-minutes."]}}